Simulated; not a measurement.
{"formula": "HgPdS2", "space_group": "C2/c", "property": "spin–orbit splittings at the band edges", "method": {"name": "r²SCAN with spin–orbit coupling", "program": "dft", "known_error": "In our tests on 11 semiconductors with no atom heavier than tellurium, r²SCAN's split-off energies were typically 5% under the measured ones (in Carrier and Wei, arXiv:cond-mat/0403409), while its gaps are usually too narrow, and its spin splittings have had only one test against measurement (Sakano et al., arXiv:1205.3005)."}, "notes": ["The bands, and so the gap, were made self-consistent with spin–orbit coupling, with no atom moved.", "The crystal has an inversion, which with time reversal keeps every level twofold, so no band's spins are split.", "Coordinates of k are in the reciprocal axes of the conventional cell.", "The remaining notes are on the crystal's structure and ground state.", "The gap in r²SCAN+rVV10 is typically 20 to 30% too narrow, by our tests."], "structure": {"cell": {"a": 5.58, "b": 11.936, "c": 5.942, "beta": 106.15}, "sites": [["Hg", "4e", 0, 0.1097, 0.25], ["Pd", "4e", 0, 0.7501, 0.25], ["S", "8f", 0.2562, 0.1172, 0.993]], "relaxed_in": "r²SCAN+rVV10", "starting_structure": "a calculated one from the Alexandria database"}, "values": {"r²SCAN_gap_without_the_coupling_eV": 1.23, "r²SCAN_gap_with_the_coupling_eV": 1.24, "valence_top_at": "near k = (0.31, 0.01, −0.37)", "conduction_bottom_at": "near k = (0.27, 0.99, 0.28)", "valence_spin_splitting_meV": 0, "valence_spin_splitting_coefficient_α_eV_Å": 0, "conduction_spin_splitting_meV": 0, "conduction_spin_splitting_coefficient_α_eV_Å": 0}, "ground_state": {"method": "r²SCAN+rVV10", "program": "dft", "energy_above_hull_meV_per_atom": 66, "magnetic_order": "none"}, "notes_on_the_results": {"notes": ["Without the coupling, neither edge is a threefold level that lies clear of the other bands, so no split-off energy is given."]}, "run_times": {"this_property": ["r²SCAN single point, 2 runs (8 atoms): 7 s (48 k-points) and 15 s (240 k-points) on 4 vCPUs (AMD EPYC).", "r²SCAN single point with band energies, 3 runs (8 atoms, 48 k-points): from 9 s (bands at 26 k-points) to 15 s (bands at 95 k-points) on 4 vCPUs (AMD EPYC), summing to 35 s.", "r²SCAN+SOC single point with band energies (8 atoms, 48 k-points, with a search for the band edges over many further k-points): 8 s on 16 vCPUs (AMD EPYC).", "Together these used 5.9 vCPU-minutes."]}}